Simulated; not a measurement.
{"material": "amorphous Co₇₉B₂₁", "nominal_atomic_percent": {"B": 21.0, "Co": 79.0}, "how_its_cells_were_made": "The learned potential PET-OMat-S 1.0 cooled 4 melts of about 100 atoms (starting temperature 2400 to 2600 K) at 66 to 71 K/ps, with its pressure corrected to DFT's, to 45% of their starting temperature, and then to 300 K in a few ps. VASP, in r²SCAN at one k-point, with collinear spin from a ferromagnetic start, then relaxed each glass's atoms and volume at 0 K. So fast a quench leaves more disorder than a real glass has, and the composition may really crystallise or unmix.", "cell": "Number 3 of 4. One cell's values scatter about the glass's.", "atoms_in_the_cell": {"B": 21, "Co": 79}, "structure": {"method": "A learned potential's quench, relaxed in r²SCAN by VASP.", "cubic_cell_side_angstrom": 9.898, "positions_angstrom": {"B": [[0.71, 2.42, 5.59], [3.75, 4.61, 1.8], [8.17, 4.05, 3.6], [7.34, 7.01, 5.25], [1.27, 8.87, 2.98], [3.4, 8.19, 5.48], [8.79, 7.21, 4.22], [3.6, 1.02, 3.57], [6.04, 1.49, 1.31], [1.23, 6.04, 6.26], [0.73, 5.04, 1.67], [1.62, 0.23, 8.87], [3.22, 3.05, 7.25], [8.0, 0.26, 3.07], [6.42, 4.06, 3.43], [4.91, 5.76, 6.33], [6.68, 1.0, 6.7], [7.74, 4.36, 6.81], [1.06, 0.65, 5.67], [1.05, 5.28, 4.74], [3.07, 7.0, 8.74]], "Co": [[5.49, 2.23, 9.38], [7.17, 9.06, 1.52], [5.28, 7.22, 4.89], [9.04, 6.03, 6.11], [3.29, 5.3, 7.66], [8.98, 8.86, 9.87], [5.45, 3.39, 1.82], [5.52, 0.36, 2.9], [7.16, 0.65, 4.81], [7.33, 6.89, 0.66], [9.02, 1.31, 6.33], [9.17, 8.03, 2.36], [6.46, 8.73, 6.31], [3.78, 1.71, 1.38], [1.42, 1.76, 7.41], [3.29, 7.52, 3.46], [2.03, 7.63, 7.02], [1.46, 7.2, 1.84], [2.33, 9.55, 4.5], [3.41, 3.15, 3.29], [7.08, 2.79, 5.6], [5.03, 9.65, 0.53], [5.71, 4.18, 7.43], [9.42, 1.36, 8.94], [2.79, 1.93, 5.28], [8.78, 8.38, 5.95], [7.81, 4.71, 1.6], [3.22, 9.4, 2.1], [2.07, 3.56, 1.43], [7.1, 6.25, 3.18], [3.38, 1.55, 8.8], [3.67, 7.35, 0.84], [6.4, 4.4, 9.64], [1.68, 4.06, 6.31], [9.54, 3.48, 7.59], [4.0, 3.99, 9.72], [4.1, 3.99, 5.6], [5.4, 5.75, 1.35], [3.05, 6.12, 5.33], [9.23, 1.87, 4.03], [6.47, 8.18, 8.89], [1.53, 1.32, 2.77], [7.3, 2.23, 2.83], [3.28, 9.0, 9.07], [4.44, 7.7, 7.2], [2.95, 9.88, 6.87], [2.17, 5.62, 0.19], [7.18, 8.5, 3.87], [0.75, 5.67, 8.14], [5.07, 6.22, 8.98], [1.91, 3.6, 8.76], [9.56, 6.34, 0.5], [2.3, 5.42, 3.05], [7.42, 2.45, 7.96], [7.85, 2.65, 0.49], [1.16, 9.43, 0.98], [0.5, 9.37, 7.4], [7.19, 0.59, 9.68], [9.86, 3.95, 0.02], [0.95, 7.33, 4.5], [8.23, 5.17, 8.63], [4.73, 5.27, 3.57], [4.72, 9.89, 5.21], [6.7, 6.47, 7.16], [9.58, 5.53, 3.28], [5.29, 0.1, 8.0], [9.2, 0.84, 1.62], [6.65, 5.05, 5.21], [8.81, 7.39, 8.16], [5.34, 7.84, 2.44], [1.23, 3.46, 3.9], [9.2, 3.9, 5.29], [1.18, 7.8, 9.25], [4.88, 2.01, 6.75], [9.59, 3.21, 2.17], [1.38, 1.75, 0.32], [9.68, 9.56, 4.2], [7.97, 9.69, 7.75], [5.25, 2.28, 4.25]]}}, "density": {"method": "The volume that VASP's r²SCAN gave after the learned potential's quench.", "known_error": "Against 31 measured amorphous metals it was 3% high on average, and its root-mean-square error in a change was 9%.", "g_per_cm3": 8.36}}